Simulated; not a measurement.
{"formula": "Ba2Rh3IrSn4", "space_group": "P-4m2", "property": "relaxed structure and formation energy", "method": {"name": "r²SCAN", "program": "dft", "known_error": "On alloys and other crystals with few anions or none in our tests, it missed measured formation enthalpies by 0.05 eV per atom and volumes by 1.5% on average. Its competing phases and elements may have used any of our builds. Put on one zero, their energies agreed within 0.13 meV per atom in nine of ten, but about one magnetic run in fifty ended in another state."}, "notes": ["A learned potential took the relaxation's first steps, and DFT finished it. No distortion of lower symmetry was looked for, except any that an order of spins or orbitals brings, so the crystal may be unstable against one.", "The values with spin–orbit coupling rest on a further run, with no atom moved. All the others leave it out.", "The hull is built from a list of measured and predicted phases of these elements, in the same method. Most of those were relaxed by a learned potential and then loosely by DFT, which in a few left the potential's cell as it was.", "In our tests the cohesive energies of 22 transition metals missed by 0.4 eV per atom on average, and a compound carries its elements' errors in proportion.", "The states at the Fermi level are averaged over about 0.1 eV.", "A label such as Rh1 counts that element's sites, in the structure's order.", "The formation energy is relative to bcc Ba, fcc Rh, fcc Ir and grey Sn.", "Our list of phases has no other structure of this formula, so none was compared.", "r²SCAN puts grey tin, the reference for Sn, about 0.1 eV per atom too far below white tin, the metal (against the real difference in Mehl et al., arXiv:2010.07168). So a metal's formation energy can be about 0.1 eV too high for each Sn atom, as our fit to measured intermetallics also finds, with a wide scatter. That changes its energy above the hull only where elemental Sn is a competing phase."], "structure": {"cell": {"a": 4.604, "c": 10.995}, "sites": [["Ba", "2g", 0, 0.5, 0.2458], ["Rh", "1a", 0, 0, 0], ["Rh", "2g", 0, 0.5, 0.6268], ["Ir", "1b", 0.5, 0.5, 0], ["Sn", "1c", 0.5, 0.5, 0.5], ["Sn", "1d", 0, 0, 0.5], ["Sn", "2g", 0, 0.5, 0.8776]], "relaxed_in": "r²SCAN", "before_relaxation": {"source": "a calculated one from the Alexandria database", "space_group": "P-4m2", "cell": {"a": 4.663, "c": 10.969}, "sites": [["Ba", "2g", 0, 0.5, 0.2444], ["Rh", "1a", 0, 0, 0], ["Rh", "2g", 0, 0.5, 0.626], ["Ir", "1b", 0.5, 0.5, 0], ["Sn", "1c", 0.5, 0.5, 0.5], ["Sn", "1d", 0, 0, 0.5], ["Sn", "2g", 0, 0.5, 0.8773]]}}, "values": {"formation_energy_eV_per_atom": -0.599, "energy_above_hull_meV_per_atom": 23, "cohesive_energy_eV_per_atom": 4.65, "band_gap_eV": 0.0, "states_at_fermi_level_per_eV_per_atom": 0.6, "unenhanced_sommerfeld_coefficient_mJ_per_K2_per_mol_of_atoms": 1.41, "density_g_per_cm3": 8.91, "volume_Å3_per_atom": 23.31, "magnetic_order": "none", "formation_energy_with_spin_orbit_eV_per_atom": -0.593, "band_gap_with_spin_orbit_eV": 0.0, "states_at_fermi_level_with_spin_orbit_per_eV_per_atom": 0.59, "dimensions_of_bonding": 3, "is_polar": false, "nearest_neighbours_Å": {"Ir–Sn": 2.67, "Rh–Sn": 2.67, "Ba–Sn": 3.53}, "neighbours": {"Ba": "8 Sn (4 at 3.53 and 4 at 3.62 Å), 6 Rh (4 at 3.54 and 2 at 3.55 Å) and 2 Ir at 3.55 Å [1 more Sn at 4.05 Å]", "Rh1": "4 Sn at 2.67 Å, 4 Ir at 3.26 Å and 4 Ba at 3.55 Å", "Rh2": "5 Sn (4 at 2.69 and 1 at 2.76 Å) and 4 Ba at 3.54 Å", "Ir": "4 Sn at 2.67 Å, 4 Rh at 3.26 Å and 4 Ba at 3.55 Å", "Sn1 and Sn2": "4 Rh at 2.69 Å, 4 Sn at 3.26 Å and 4 Ba at 3.62 Å [distorted cuboctahedron]", "Sn3": "3 Rh (2 at 2.67 and 1 at 2.76 Å), 2 Ir at 2.67 Å and 4 Ba at 3.53 Å [1 more Ba at 4.05 Å]"}, "lowest_mixture_of_other_formulas": [{"formula": "BaRh2Sn2", "space_group": "I4/mmm", "share_of_atoms": 0.75, "formation_energy_eV_per_atom": -0.663, "structure_is_by_analogy": true}, {"formula": "Ba2Ir4Sn5", "space_group": "Cmcm", "share_of_atoms": 0.22, "formation_energy_eV_per_atom": -0.516, "structure_is_by_analogy": true}, {"formula": "BaIr2", "space_group": "P4_332", "share_of_atoms": 0.03, "formation_energy_eV_per_atom": -0.362, "structure_is_by_analogy": true}], "energy_above_that_mixture_meV_per_atom": 23}, "notes_on_the_results": {"notes": ["No lower state came from starting with parallel or opposed spins."]}, "run_times": {"relaxation_and_ground_state": ["The learned potential PET-MAD, first guess at the structure, which DFT may not use (10 atoms): 9 s on 4 vCPUs (AMD EPYC).", "r²SCAN single point, 10 runs: from 12 s (10 atoms, 128 k-points, light settings) to 54 s (20 atoms, 64 k-points, spin-polarised, light settings) on 4 vCPUs (AMD EPYC), summing to 4.8 min.", "r²SCAN single point (20 atoms, 64 k-points, spin-polarised, light settings): 26 s on 16 vCPUs (AMD EPYC).", "r²SCAN relaxation (10 atoms, 192 k-points, 5 steps): 14 s on 16 vCPUs (AMD EPYC).", "r²SCAN single point with band energies (10 atoms, 196 k-points, bands at 111 k-points): 16 s on 16 vCPUs (AMD EPYC).", "r²SCAN single point with density of states (10 atoms, 147 k-points, 1,176-point k-mesh for the density of states): 17 s on 16 vCPUs (AMD EPYC).", "r²SCAN+SOC single point with density of states (10 atoms, 147 k-points, 1,176-point k-mesh for the density of states): 58 s on 16 vCPUs (AMD EPYC).", "Together these used 55 vCPU-minutes."]}}